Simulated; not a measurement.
{"step": "Si2H6* → SiH3SiH2* + H*", "covered_by": "CO*, 6 in the cell, or 6.2 a nm²", "face": "CsCl-type RuSi(110)", "about": "Part of a network of reactions for the thermal atomic layer deposition of RuSi on itself. The slab was cut from the crystal at rev-vdW-DF2's lattice (a = 2.931 Å), and is 6.3 Å thick, with its lowest 50% of atoms held and Ru and Si outermost. In rev-vdW-DF2 it had the lowest surface energy of 8 endings of 5 low-index faces that aren't polar, each in its smallest cell, at chemical potentials midway between those of the film's equilibria with its two neighbouring solids. In rev-vdW-DF2's tests of this slab with Cl, CO and an adatom, a finer k-mesh than the energies' moved an energy of adsorption by up to 0.03 eV (1.5%), a wider cell (where the site was the same) by 0.02 eV (1.1%), and more held layers by 0.04 eV (2.2%), where the percentages are of those energies' mean size. The film is taken to be this form of the crystal, though it may grow in another, or be amorphous.", "method": "Plane-wave PAW DFT in our DFT code. rev-vdW-DF2 made the structures and vibrations, from starts that learned potentials proposed, and r²SCAN+rVV10, optB88-vdW and RPBE are single points on those structures. optB88-vdW is close kin to rev-vdW-DF2, so their agreement shows little. RPBE has no dispersion, so it binds large fragments too weakly, to the slab and to each other. A star marks what is adsorbed. Energies are electronic, with no zero-point energy unless they say so. PET-MAD ran with D3 dispersion. The slab is Ru32Si32, with its lowest 32 atoms held, in a cell of 0.97 nm² by 25 Å, with a dipole correction. Its k-mesh is 2×2 shifted for structures and 3×3 for energies, which are extrapolated from a Gaussian smearing of 0.2 eV. Each energy had a search for lower electronic states. rev-vdW-DF2's also tested for a magnet, and the other methods have spin only where it found one. In a bond or a structure the slab's atoms are marked (s) and the layer's (l), and z is from the slab's highest atom under the layer alone. Atoms count as bonded within 1.22 times the sum of their covalent radii plus 0.1 Å, and hollows of different stacking aren't told apart. Wavenumbers are with the slab held still, so by the reduced mass the stretch of a bond to one of its atoms is too low, by up to about half where that atom is much the lighter. The layer is held still too, so the stretch of a heavy atom's bond to one of its light atoms can be several times too low. The layer's copies are spectators, and whatever the equation names is added to them. Every structure has that same count, which stay whole on the slab but are arranged anew, and its energy is taken against the layer alone, as its own search arranged it, which needn't be the lowest way. What is added can squeeze the spectators into the rest of a small cell, which can cost more than on a wide face at this coverage. Only a metal atom that is added, bare or in a complex, may bond to spectators, and not if one of its ligands is their like. Any other bond to one counts as another species, and so as another step. Whether such a layer would form, or last at a process's temperature, isn't tested here. Each reactant and product is at its lowest found, in a cell of its own with the whole layer. But Si2H6* was sought by landing the free molecule, so a lower form may lie behind a barrier. A path may pass through such a form, and the values still count from the given one.", "the_layer_alone_in_rev-vdW-DF2": {"copies_by_their_bonds": {"C to 1 Ru": 6}}, "search": "The learned potential PET-MAD began 18 scans and 40 guesses with the bonds half made, tried tops in 80 further arrangements of the spectators, and refined the lowest. DFT tried 2 of its lowest paths, and a lower one may exist. Moves between sites, of the spectators too, are taken to be faster than the step.", "known_errors": ["Against 15 barriers of small molecules on Ru, Rh, Ir and NiAl, derived from measurements (three are those of functionals that match molecular beams, one of them RPBE), the mean absolute error was 0.41 eV (46% of the mean size) in rev-vdW-DF2, 0.50 (55%) in r²SCAN+rVV10, 0.35 (39%) in optB88-vdW and 0.16 (18%) in RPBE. On average rev-vdW-DF2 put the 7 from the gas 0.56 eV (77%) too low, the 5 splittings on the surface 0.29 eV (31%) too low and the 3 recombinations 0.28 eV (22%) too high. In rev-vdW-DF2, 29 differences between them of over 0.2 eV (0.87 on average) were 58% off, and 86% had the right sign. So rev-vdW-DF2 missed our pass mark (0.2 eV and 25%, with differences under 50% off and 85% right in sign). RPBE met it. Trends between faces are barely tested. No measured case had a halogen, a precursor or a large ligand, or was on Mo or a silicide.", "That check is of clean faces. Among spectators only two values were checked, water's binding among O on Ru and CO's barrier to burning among O on Rh (with 0.44 of a layer, against the measured 0.5), and the mean absolute error was 0.18 eV (20% of the mean size) in rev-vdW-DF2, 0.33 (37%) in r²SCAN+rVV10, 0.18 (21%) in optB88-vdW and 0.27 (30%) in RPBE. These are too few for a pass.", "A lower arrangement may exist. A fragment that is no step's reactant has seldom had such a start.", "Of 161 random states and tops on covered faces, a search twice as long from another seed found one lower by over 0.1 eV for 29 (18%), by 1.12 eV at most, and only a higher one for 25. It found one for 1 of the 2 that had none.", "In 14 random cases with no spin in the narrower cells, VASP's r²SCAN+rVV10 gave the saddles' heights over their two ends within 0.008 eV of this program's on average (1.0% of their mean size), and 0.04 eV at worst."], "outcome": "The top is a saddle that was converged on DFT's forces, with a negative curvature along its mode. DFT relaxations from its two sides gave the structures before and after it. Those could stop at 0.05 eV/Å, so either may be a shelf and no true minimum.", "top_above_the_reactants_eV": {"covered": {"rev-vdW-DF2": 0.19, "r²SCAN+rVV10": 0.32, "optB88-vdW": -0.03, "RPBE": -0.32, "range": "0.64 eV, 298% of their mean size (0.35 eV without RPBE)"}, "clean": {"rev-vdW-DF2": 0.52, "r²SCAN+rVV10": 0.6, "optB88-vdW": 0.53, "RPBE": 0.57}}, "top_above_the_free_molecule_eV": {"covered": {"rev-vdW-DF2": -0.52, "r²SCAN+rVV10": -0.62, "optB88-vdW": -0.5, "RPBE": 0.58, "range": "1.20 eV, 216% of their mean size (0.12 eV without RPBE)", "signs": "differ, but only by RPBE's"}, "clean": {"rev-vdW-DF2": -2.32, "r²SCAN+rVV10": -2.54, "optB88-vdW": -2.01, "RPBE": -1.2}}, "top_above_the_products_eV": {"covered": {"rev-vdW-DF2": 0.93, "r²SCAN+rVV10": 1.13, "optB88-vdW": 0.81, "RPBE": 0.7, "range": "0.43 eV, 48% of their mean size (0.32 eV without RPBE)"}, "clean": {"rev-vdW-DF2": 0.4, "r²SCAN+rVV10": 0.42, "optB88-vdW": 0.43, "RPBE": 0.43}}, "reaction_energy_eV": {"covered": {"rev-vdW-DF2": -0.75, "r²SCAN+rVV10": -0.81, "optB88-vdW": -0.84, "RPBE": -1.02, "range": "0.27 eV, 32% of their mean size (0.09 eV without RPBE)", "signs": "agree"}}, "rise_of_the_top_from_the_clean_face_eV": {"rev-vdW-DF2": 1.8, "r²SCAN+rVV10": 1.91, "optB88-vdW": 1.51, "RPBE": 1.78, "range": "0.40 eV, 23% of their mean size (0.40 eV without RPBE)", "signs": "agree"}, "rates": {"about": "By transition-state theory, at kT/h over the highest in free energy of the top and the two sides, with no tunnelling, diffusion or count of equivalent paths. Where two fragments meet, a constant is per site, and is to be multiplied by both coverages. The adsorbate's atoms vibrate harmonically on a rigid slab, with imaginary modes and those under 50 cm⁻¹ raised to that, which understates the entropy of what is loosely bound. They leave out the layer's own vibrations and the entropy of its arrangements.", "°C": [200, 300, 400], "forward": {"rev-vdW-DF2_zero_point_change_to_the_top_eV": -0.03, "rev-vdW-DF2_prefactor_over_the_top_at_300_°C_per_s": "6.4e+13", "log10_rate_constant_per_s": {"rev-vdW-DF2": [12.1, 12.4, 12.7], "r²SCAN+rVV10": [10.6, 11.2, 11.6], "optB88-vdW": [13.0, 13.1, 13.1], "RPBE": [13.0, 13.1, 13.1], "range": [2.4, 1.9, 1.5], "range_without_RPBE": [2.4, 1.9, 1.5]}}, "backward": {"rev-vdW-DF2_zero_point_change_to_the_top_eV": 0.04, "rev-vdW-DF2_prefactor_over_the_top_at_300_°C_per_s": "3.5e+12", "log10_rate_constant_per_s": {"rev-vdW-DF2": [2.1, 3.9, 5.2], "r²SCAN+rVV10": [0.0, 2.2, 3.7], "optB88-vdW": [2.1, 3.8, 5.0], "RPBE": [0.1, 2.2, 3.6], "range": [2.1, 1.7, 1.6], "range_without_RPBE": [2.1, 1.7, 1.5]}}, "from_the_gas": {"about": "Of an ideal gas that is trapped at every collision, and then either leaves or takes this step, on 15 sites a nm². It assumes a free way to where the path begins, which may be a ready hole in the layer, so the real chance may be orders of magnitude lower.", "collisions_per_site_and_s_at_10_Pa": [10000.0, 9300.0, 8600.0], "log10_chance_per_collision_if_the_way_in_is_free": {"rev-vdW-DF2": [-0.1, -0.3, -0.6], "r²SCAN+rVV10": [0.0, -0.1, -0.2], "optB88-vdW": [-0.8, -1.4, -1.8], "RPBE": [-15.4, -13.5, -12.1], "range": [15.4, 13.4, 11.9], "range_without_RPBE": [0.8, 1.3, 1.6]}}}, "in_rev-vdW-DF2": {"apart": {"Si2H6*": "Si to 1 Ru and 1 Si; Si to 2 Ru and 1 Si; H to 1 Ru", "H*": "H to 1 Ru", "SiH3SiH2*": "Si to 2 Ru and 1 Si; H to 1 Ru"}, "along_the_path": {"before": {"eV_against_the_top_on_the_structures_mesh": -0.02, "parting_Si5–H7_Å": 1.59, "bonded": "H to 1 Ru"}, "top": {"eV_against_the_top_on_the_structures_mesh": 0.0, "parting_Si5–H7_Å": 1.67, "bonded": "Si to 1 Ru; H to 1 Ru"}, "after": {"eV_against_the_top_on_the_structures_mesh": -0.02, "parting_Si5–H7_Å": 2.19, "bonded": "Si to 1 Ru; H to 1 Ru"}}, "at_the_top": {"bonds_to_the_slab_Å": {"Si5–Ru(s)": [2.81], "H7–Ru(s)": [1.74]}, "own_bonds_Å": {"Si1–H2": 1.49, "Si1–H3": 1.49, "Si1–H4": 1.49, "Si1–Si5": 2.38, "Si5–H6": 1.49, "Si5–H7": 1.67, "Si5–H8": 1.49}, "bader_charge_e": 0.13, "bader_charges_e": {"Si1": 2.08, "H2": -0.63, "H3": -0.63, "H4": -0.63, "Si5": 1.71, "H6": -0.64, "H7": -0.49, "H8": -0.64}, "work_function_eV": {"the_layer_alone": 5.67, "with_it": 5.16}, "wavenumbers_cm-1": "17 51 66 129 155 163 396 428 492 497 612 695 700 836 879 909 920 1103 1521 2152 2166 2170 2184 2187", "to_the_nearest_spectators_Å": ["H3–O(l) 2.79", "H6–C(l) 2.95", "H8–C(l) 2.96"], "structure_Å": "Si1 0.00 0.00 4.56; H2 0.99 0.77 5.36; H3 -1.15 0.87 4.19; H4 -0.47 -1.18 5.34; Si5 1.07 -0.78 2.58; H6 2.48 -0.29 2.56; H7 -0.04 0.01 1.62; H8 1.08 -2.27 2.57; Ru(s) 0.31 -0.24 -0.07; O(l) -3.26 2.28 3.05; C(l) 5.35 -0.45 1.88; C(l) 2.18 -4.92 1.88"}}, "notes": ["The two faces' tops are bound in unlike ways, so their difference includes a change of path.", "Where a top lies below the reactants or the products, the barrier is only the rise to the higher of those.", "In RPBE the reactant lies above the free molecule at this structure, so barriers and rates from that state mean little there."], "doubts": ["The barrier to getting through the layer from the gas has no estimate here, and may be what limits this step.", "Some of these results are doubtful; see the notes after them."], "notes_on_the_results": {"doubts": ["In rev-vdW-DF2 2 of 5 starts of Si2H6* didn't stay as they were. The lowest of those became SiH3SiH2* + H*, 0.37 eV below the given state, which may be short-lived.", "On PET-MAD 10 of 56 starts of Si2H6* broke up, so it may split where it reaches the slab, as most of those starts put it in a ready hole in the layer. Its state is only the lowest that stayed whole.", "On PET-MAD 32 of 40 starts of Si2H6* on the clean face broke up, so it may split as it lands. Its state is only the lowest that stayed whole.", "SiH3SiH2* on the clean face is 0.63 eV higher in rev-vdW-DF2 in the lowest pose found with no bond past the usual limit.", "In rev-vdW-DF2 1 of 6 starts of SiH3SiH2* on the clean face didn't stay as they were. The lowest of those became SiH2SiH2* + H*, 0.37 eV above the given state, which may be short-lived.", "On a rigid slab the saddle has no imaginary mode, so its lowest one is left out of the rates."]}, "run_times": ["a search for a fragment's layers with the learned potential PET-MAD (92 atoms): 1,372 s on 16 vCPUs (AMD EPYC).", "anneals by molecular dynamics, and relaxations with a learned potential, and not DFT (76 atoms): 104 s on one shared H100.", "relaxations with a learned potential, and not DFT (76 atoms): 1 s on one shared H100.", "rev-vdW-DF2 relaxation of a slab in our DFT code, 5 runs (76 atoms): 76 to 120 s each on 16 vCPUs (AMD EPYC).", "rev-vdW-DF2 single point on a slab in our DFT code, with a search for lower electronic states, 4 runs (76 to 84 atoms): 21 to 290 s each on 16 vCPUs (AMD EPYC, Intel Xeon).", "a search for a fragment's poses with the learned potential PET-MAD (72 atoms): 243 s on 16 vCPUs (AMD EPYC).", "a search for a step's saddles with the learned potential PET-MAD, 2 runs (72 to 84 atoms): 737 to 1,318 s each on 16 vCPUs (AMD EPYC, Intel Xeon).", "a search for a fragment's poses among spectators with the learned potential PET-MAD (84 atoms): 765 s on 16 vCPUs (AMD EPYC).", "rev-vdW-DF2 search for a saddle and its ends in our DFT code, with the learned potential PET-MAD choosing the steps (84 atoms): 415 s on 16 vCPUs (Intel Xeon).", "r²SCAN+rVV10 single point on a slab in our DFT code, with a search for lower electronic states, 2 runs (76 to 84 atoms): 108 to 109 s each on 16 vCPUs (AMD EPYC).", "optB88-vdW single point on a slab in our DFT code, with a search for lower electronic states, 2 runs (76 to 84 atoms): 35 to 76 s each on 16 vCPUs (AMD EPYC, Intel Xeon).", "RPBE single point on a slab in our DFT code, with a search for lower electronic states, 2 runs (76 to 84 atoms): 45 to 74 s each on 16 vCPUs (AMD EPYC, Intel Xeon).", "rev-vdW-DF2 force constants of an adsorbate by finite differences in our DFT code, 2 runs (84 atoms): 247 to 323 s each on 16 vCPUs (AMD EPYC, Intel Xeon)."]}